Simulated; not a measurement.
{"formula": "IrF3", "space_group": "R-3c", "property": "point defect", "of": {"defect": "O on F's site"}, "method": {"name": "DD-RSH-CAM supercell at one k-point, with the atoms held where r²SCAN left them after a search in PBEsol, and corrected for its size", "program": "VASP 6.6.1, with our DFT code for the band gap and the permittivities, and pydefect 0.10.1 for the correction", "known_error": "Four deep acceptors' levels were 0.4 to 1.2 eV deeper than measured."}, "notes": ["Charges from +1 to −1 were calculated, in a supercell of 64 atoms whose images lie 9.9 Å apart. There, at one mean-value k-point, away from Γ, VASP relaxed eight defect structures with PBEsol, and then, with r²SCAN, the best at each charge that the defect held. A relaxation stops, often at its first step in the second functional, once it is predicted to gain under 4 meV more in the first or 8 meV in the second, and that gain is counted. One that runs out of steps may have up to 50 meV left. The size correction (after Kumagai and Oba) uses a static permittivity of 5.6 to 6.2 by axis.", "Only the nearest neighbours are listed, so longer bonds may be left out.", "The remaining notes are on the crystal's structure and ground state.", "In our tests on compounds of Rh, Ir, Pd, Pt or Au with oxygen or a halogen, the gap in r²SCAN was typically 30 to 50% narrower than HSE06's, which may itself be too wide."], "caution": "Some of these results are doubtful; see the notes after them.", "values": {"host_band_gap_eV": 4.94, "stable_charges": [0, -1], "transition_levels": [{"charges": "0/-1", "above_valence_band_eV": 3.64, "below_conduction_band_eV": 1.3}]}, "structure": {"cell": {"a": 4.94, "c": 13.723}, "sites": [["Ir", "6b", 0, 0, 0], ["F", "18e", 0.3301, 0, 0.25]], "relaxed_in": "r²SCAN", "starting_structure": "a measured one from the Crystallography Open Database"}, "ground_state": {"method": "r²SCAN", "program": "our DFT code", "energy_above_hull_meV_per_atom": 0, "magnetic_order": "none"}, "notes_on_the_results": {"notes": ["VASP then ran DD-RSH-CAM on four of the defect's structures and on the perfect cell, with the atoms held. Those are the states that were stable in r²SCAN or might become so, and the hybrid hasn't tested any other charge. The valence-band top is the perfect cell's highest level, moved by r²SCAN's step from its k-point to the true top, and the gap of 4.9 eV is DD-RSH-CAM's by our DFT code. These values leave out spin–orbit coupling, which narrows the ground state's gap by 0.08 eV. DD-RSH-CAM's share of exact exchange falls from 100% at short range to 21% at long range, which is the inverse of the crystal's electronic permittivity, and is half way between at 0.3 Å. Where a band edge is made of d levels whose shell isn't full, DD-RSH-CAM's gap can be far too wide: by 1 to 3 eV in the monoxides from MnO to NiO (Liu et al., 2020, J. Phys.: Condens. Matter 32, 015502). In our tests it is 0.7 eV too wide in TiO₂, whose shell is empty, and in LiCoO₂, whose cobalt has no moment, it is 6.5 eV where HSE06 gives 4.2.", "As the Fermi level rises through the gap, the defect's charge goes from 0 to −1. (0/−1) lies 3.64 eV above the valence-band top and 1.30 eV below the conduction-band bottom. No positive state was found to be stable in the gap (though the crossing (+1/0) lies only 0.05 eV inside the valence band).", "Counting from the valence-band top, the study from r²SCAN's energies, in HSE06's gap of 3.2 eV, has (+1/0) at 0.54 eV; (0/−1) at 2.37 eV. That puts (+1/0) 2.69 eV and (0/−1) 0.86 eV below HSE06's conduction-band bottom.", "At a charge of −1, it has 2 Ir at 1.93 Å, where F had 2 Ir at 2.01 Å. At a charge of 0, with one unpaired electron and 69% of the atoms' spin on one O, it has 2 Ir at 1.91 Å, where F had 2 Ir at 2.01 Å.", "At a charge of +1, DD-RSH-CAM leaves a force of 1.8 eV/Å, net of any in the perfect cell, on an atom of a localised state that misses being stable by 0.05 eV, so that state might gain up to some tenths of an eV by relaxing."]}, "run_times": {"this_property": ["Our DFT code, r²SCAN DFPT permittivity and Born charges with their ground state (8 atoms, 196 k-points, further k-points of its own for the field's response): 10 s on 16 vCPUs (AMD EPYC).", "Our DFT code, RPA@r²SCAN dielectric matrix at one q-point with its ground state (8 atoms, 9 k-points, 868 empty bands, 150 eV screening cutoff): 13 s on 4 vCPUs (AMD EPYC).", "Our DFT code, DD-RSH-CAM single point (8 atoms, 100 k-points): 15 s on 16 vCPUs (AMD EPYC).", "Our DFT code, DD-RSH-CAM's screened stand-in single point with band energies (8 atoms, 100 k-points, bands at 1 k-point): 32 s on 16 vCPUs (AMD EPYC).", "Our DFT code, r²SCAN single point (8 atoms, 100 k-points): 5 s on 4 vCPUs (AMD EPYC).", "Our DFT code, HSE06 single point with band energies (8 atoms, 100 k-points, bands at 1 k-point): 19 s on 16 vCPUs (AMD EPYC).", "Our DFT code, r²SCAN single point with band energies (8 atoms, 6×6×6 k-mesh, bands at 4 k-points): 7 s on 4 vCPUs (AMD EPYC).", "Our DFT code, r²SCAN DFPT Γ-point phonons, permittivity and Born charges with their ground state (8 atoms, 196 k-points, further k-points of its own for the field's response): 24 s on 16 vCPUs (Intel Xeon).", "pydefect, finite-size charge corrections, 17 runs: 2 to 4 s each on 4 vCPUs, summing to 48 s.", "Its runs, timed or not, include those on the perfect crystal, and the semilocal search for the defect's structures."]}}